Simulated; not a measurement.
{"formula": "NbNi6Zn", "space_group": "P4/mmm", "property": "electric field gradients and quadrupole couplings", "method": {"name": "r²SCAN", "program": "our DFT code", "known_error": "In our tests on 74 crystals, none a known magnet or with a U, 83 quadrupole couplings lay typically 10% from the measured ones, but small ones can be far off, and in four salts with nearly degenerate d orbitals Fe's Mössbauer splittings were mostly 1.6 to 3 times too large."}, "notes": ["The gradients are for atoms at rest. Vzz is the tensor's principal value of largest size. A coupling is the size of eQVzz/h, for the isotope's tabulated quadrupole moment Q (Stone, IAEA, INDC(NDS)-0833, 2021). A site's number counts its element's sites in the structure's order.", "The gradients are those of the magnetic state, whose order, uneven filling of the orbitals or slight distortion can give a site a gradient or an asymmetry that the structure's symmetry forbids. Where it makes a site's atoms differ, the largest is given. An NQR line leaves out the hyperfine field of that order, which would split it."], "caution": "Some of these results are doubtful; see the notes after them.", "structure": {"cell": {"a": 3.613, "c": 7.038}, "sites": [["Nb", "1a", 0, 0, 0], ["Ni", "1c", 0.5, 0.5, 0], ["Ni", "1d", 0.5, 0.5, 0.5], ["Ni", "4i", 0, 0.5, 0.2552], ["Zn", "1b", 0, 0, 0.5]], "relaxed_in": "r²SCAN", "starting_structure": "a calculated one from the Open Quantum Materials Database"}, "values": {"sites": {"Nb": {"Vzz_1e21_V_per_m2": 1.31, "asymmetry": 0.0, "Vzz_axis": "along c", "isotope": "93Nb", "quadrupole_coupling_size_MHz": 10.2, "highest_NQR_line_MHz": 1.69}, "Ni1": {"Vzz_1e21_V_per_m2": -3.93, "asymmetry": 0.0, "isotope": "61Ni", "quadrupole_coupling_size_MHz": 15.4, "highest_NQR_line_MHz": 7.7}, "Ni2": {"Vzz_1e21_V_per_m2": 0.03}, "Ni3": {"Vzz_1e21_V_per_m2": -2.45, "asymmetry": 0.06, "isotope": "61Ni", "quadrupole_coupling_size_MHz": 9.6, "highest_NQR_line_MHz": 4.8}, "Zn": {"Vzz_1e21_V_per_m2": 0.44, "asymmetry": 0.0, "isotope": "67Zn", "quadrupole_coupling_size_MHz": 1.3, "highest_NQR_line_MHz": 0.389}}}, "ground_state": {"method": "r²SCAN", "program": "our DFT code", "energy_above_hull_meV_per_atom": 0, "magnetic_order": "ferromagnetic"}, "notes_on_the_results": {"notes": ["By Löwdin's projections, Nb's d orbitals hold 4.48 electrons, and dxy + dx²−y² − (dxz + dyz)/2 − dz² is +0.02, with z along the axis of Vzz. These counts move charge from anions to cations, so they compare only between sites with like neighbours, and to about 0.03 electron. A positive imbalance makes Vzz more positive, but uneven p orbitals, which aren't counted, often outweigh it.", "The gradient at Ni1, Ni2 and Ni3 is less sure than the known error says. In our repeats of gradients over 0.3 × 10²¹ V/m² that passed our other checks, our DFT code's and VASP's sizes differed by over a quarter at 17 of 48 sites of Ni and 12 of 44 of Ir, against 4% of all others.", "At Ni1, Ni2, Ni3 and Zn, a coarser mesh of k-points may change the gradient by up to a quarter, or by 0.04 × 10²¹ V/m² where it is small.", "At Ni2 the asymmetry comes out as 0.00, and 61Ni's coupling and highest NQR line as 0.106 and 0.053 MHz. Only Vzz is given as a value, and it shows only that the gradient is near zero, since in a metal so small a one may be mostly the k-mesh's noise.", "The remaining notes are on the crystal's structure and ground state.", "DFT often gives a metal weak moments that the real one lacks, so this one's may not be real."]}, "run_times": {"this_property": ["Our DFT code, r²SCAN single point with electric field gradients, 2 runs (8 atoms, spin-polarised): 47 s (1,944 k-points) and 73 s (4,096 k-points) on 16 vCPUs (AMD EPYC).", "Our DFT code, r²SCAN single point (8 atoms, 968 k-points, spin-polarised): 98 s on 4 vCPUs (AMD EPYC).", "Together these used 39 vCPU-minutes."]}}